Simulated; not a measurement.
{"material": "A free film of cubic (fluorite, Fm-3m) CeO2 with (100) faces, 6 layers of cations thick, at its crystal's own lattice, with 1 × (NH3 taken up) on each face of the cell", "series": ["A free film of cubic (fluorite, Fm-3m) CeO2 with (100) faces, 6 layers of cations thick, at its crystal's own lattice, with both faces ended alike. What changes is the ending."], "method": "Plane-wave PAW DFT in VASP 6.6.1, with static nuclei and a 600 eV cutoff, on a neutral periodic film of Ce12O24H6N2 with 14 Å of vacuum and a dipole correction. It was cut from the crystal's r²SCAN+rVV10 structure (indexed on a cell of 5.427, 5.427 and 5.427 Å at 90.0°, 90.0° and 90.0°), with a face of 5.427 × 5.427 Å at 90.0°. Energies are on a 2×2 k-mesh that is shifted off Γ. Levels are on a 2×2 one with Γ, which can miss a band's edge, and so are HSE06's energies, as differences from r²SCAN+rVV10's. One-shot HSE06 is HSE06's energy and levels on r²SCAN+rVV10's orbitals, without self-consistency. There is no vibrational energy, substrate or electrode. The learned potential PET-MAD, with an electrostatic term of ours, relaxed 483 arrangements of a face on 1 cut of the crystal, with the inside held, and then 48 whole films. With its steps, r²SCAN+rVV10 relaxed 2 structures, and this is the lowest that keeps the phase. The others ended +0.09 eV from it. No larger cell was searched, and no other phase unless the film fell into it. Every atom was free, with no symmetry. The other functionals' values are single points on that structure and on its crystal's. By our own marks, a film keeps its phase if at most a twentieth of its middle layers' bonds break, as few are new, and as vectors they lie within 0.35 Å of the crystal's on average. A bond that moves by over 1.2 Å counts as broken.", "known_errors": ["r²SCAN+rVV10's adsorption energies of water, with no vibrations, against 10 heats measured on oxides' powders: 39% off on average (our mark is 25%), and 10 are too large in size; the changes between them are 59% off (mark 50%), and 26 of 33 go the right way. This missed our marks.", "r²SCAN+rVV10's adsorption energies of water and ammonia, with no vibrations, against 6 from thermal desorption off single faces of TiO2 and MgO: 24% off on average (our mark is 25%), and 5 are too large in size; the changes between them are 40% off (mark 50%), and 6 of 6 go the right way. This met our marks.", "r²SCAN+rVV10's surface energies with water, against 7 measured on powders: 62% off on average (our mark is 25%), and 0 are too large in size; the changes between them are 92% off (mark 50%), and 13 of 17 go the right way. This missed our marks.", "The crystals' ionisation energies in HSE06, one-shot or self-consistent, against 9 from photoemission on oxides and GaN: 7% off on average (our mark is 10%), and 3 are too large in size; the changes between them are 71% off (mark 50%), and 24 of 27 go the right way. This missed our marks.", "A search with twice the effort, from another seed, found a lower form, by over 0.02 J/m², in 3 of 34 films with an ending or moved ions that keep their phase. The largest gain was 0.09 J/m², or 8% of their mean surface energy.", "The records give the forms so found, but a film with no such start may have missed as much.", "With hydrogen on the faces, the levels depend on which of several nearly tied arrangements is lowest. In 33 of our first 94 watered films with several forms, those within 0.1 eV of each other differed by over 0.5 eV in the vacuum's step, and by up to 1.9 eV, or 30% of an ionisation energy.", "In PBEsol, Quantum ESPRESSO's energies for each area differ from VASP's by 1.1% on average, in 82 of our bare films.", "On average over the 20 of our bare CeO2 films that had both, one-shot HSE06 differs from self-consistent HSE06 by 1.1% in the energy for each area, -0.05 eV (-0.7%) in the ionisation energy and +1.02 eV (+32.1%) in the gap."], "thickness_at_the_crystal's_density_nm": 1.63, "r²SCAN+rVV10_phase": "Of the 48 bonds that its middle has as cut, it has broken 0, and it has made 0 new. As vectors they lie 0.03 Å from the crystal's. The coordination there is 8.0. So it keeps its phase.", "energies": {"about": "The film's energy over that of its crystal and the gases, for the area of its two faces, so it's their mean. The cell takes up 2 NH3, as free molecules at 0 K.", "surface_energy_J_per_m2": {"r²SCAN+rVV10": 1.372, "r²SCAN": 1.235, "PBEsol": 1.179, "LDA": 1.198, "one-shot HSE06": 1.159, "HSE06": 1.173, "spread_as_percent_of_the_main_value": 16}, "the_compound's_usual_phase": "cubic (fluorite, Fm-3m)", "the_film's_energy_over_that_phase's_crystal_and_the_gases_meV_per_cation": {"r²SCAN+rVV10": 420.4, "r²SCAN": 378.3, "PBEsol": 361.1, "LDA": 367.1, "one-shot HSE06": 355.1, "HSE06": 359.3}, "coverage": "3.40 × (NH3 taken up) per nm²", "energy_of_the_change_from_the_bare_film_eV": {"for": "each (NH3 taken up)", "r²SCAN+rVV10": -1.006, "r²SCAN": -0.806, "PBEsol": -0.846, "LDA": -1.313, "one-shot HSE06": -0.645, "HSE06": -0.661, "methods_agree_on_the_sign": "yes"}}, "r²SCAN+rVV10_stress": {"about": "The film's stress beyond its crystal's, as the mean of its two faces. It's positive where a face would shrink, and x is along the cell's first axis.", "surface_stress_N_per_m": {"xx": -0.88, "yy": -0.89, "xy": -0.54}}, "levels_eV": {"the_top's_vacuum_over_the_bottom's": {"r²SCAN+rVV10": 0.0, "r²SCAN": 0.0, "PBEsol": 0.0, "LDA": 0.0, "HSE06": 0.0}, "about_the_edges": "Against the vacuum beside each face. The film's own edges are its last filled and first empty levels, wherever in the film they lie. The crystal's edges are those of the bulk, placed by the mean potential at the middle layers' cations, so they leave out surface states and confinement.", "the_film's_own_edges": {"r²SCAN+rVV10": {"top": {"ionisation_energy": 5.75, "electron_affinity": 4.16}, "bottom": {"ionisation_energy": 5.75, "electron_affinity": 4.16}, "gap": 1.59}, "one-shot HSE06": {"top": {"ionisation_energy": 6.23, "electron_affinity": 2.43}, "bottom": {"ionisation_energy": 6.23, "electron_affinity": 2.44}, "gap": 3.79}, "HSE06": {"top": {"ionisation_energy": 6.39, "electron_affinity": 3.57}, "bottom": {"ionisation_energy": 6.39, "electron_affinity": 3.57}, "gap": 2.82}}, "the_crystal's_edges": {"r²SCAN+rVV10": {"top": {"ionisation_energy": 6.38, "electron_affinity": 4.19}, "bottom": {"ionisation_energy": 6.38, "electron_affinity": 4.19}, "gap": 2.19}, "one-shot HSE06": {"top": {"ionisation_energy": 6.93, "electron_affinity": 2.48}, "bottom": {"ionisation_energy": 6.94, "electron_affinity": 2.48}, "gap": 4.46}, "HSE06": {"top": {"ionisation_energy": 7.13, "electron_affinity": 3.63}, "bottom": {"ionisation_energy": 7.13, "electron_affinity": 3.63}, "gap": 3.51}}, "change_in_the_crystal's_ionisation_energy_from_the_bare_film_as_the_faces'_mean": {"r²SCAN+rVV10": -1.19, "one-shot HSE06": -1.19, "HSE06": -1.17, "methods_agree_on_the_sign": "yes"}}, "r²SCAN+rVV10_structure": {"about": "Coordinations are Hoppe's effective ones, with their weighted bond lengths. An anion's charge is Bader's, with its hydrogens'. A face's anions are those down to 1.2 Å under its outer layer of cations.", "space_group_within_0.05_A": "P1", "its_cut_leaves_two_like_faces": true, "the_crystal": {"coordination": 8.0, "bond_A": 2.35, "bader_charge_e": 2.38, "anions": ["8 O on 4 cations at 2.35 Å, -1.19 e"]}, "layers_of_cations_from_the_top": {"coordination": [6.6, 7.9, 8.0, 8.0, 7.9, 6.6], "bond_A": [2.308, 2.347, 2.349, 2.349, 2.347, 2.308], "bader_charge_e": [2.35, 2.38, 2.38, 2.38, 2.38, 2.35]}, "spacings_between_them_A": [2.695, 2.717, 2.714, 2.717, 2.695], "their_changes_from_the_crystal's_percent": [-0.7, 0.1, 0.0, 0.1, -0.7], "each_face's_anions_and_any_foreign_ones_inside": {"top": ["1 NH2 on 2 cations at 2.47 Å, -0.54 e", "1 O on 2 cations at 2.12 Å, -1.07 e", "1 O on 4 cations at 2.40 Å, -1.22 e", "1 OH on 2 cations at 2.40 Å, -0.66 e"], "bottom": ["1 NH2 on 2 cations at 2.47 Å, -0.54 e", "1 O on 2 cations at 2.12 Å, -1.07 e", "1 O on 4 cations at 2.40 Å, -1.22 e", "1 OH on 2 cations at 2.40 Å, -0.66 e"]}, "cell_A": [[5.427, 0.0, 0.0], [0.0, 5.427, 0.0], [0.0, 0.0, 32.1]], "fractional_positions": {"H": "0.7442 0.7846 0.7814; 0.1887 0.2258 0.7753; 0.5702 0.5492 0.7671; 0.9511 0.4296 0.2328; 0.2744 0.8117 0.2248; 0.7154 0.2557 0.2186", "N": "0.6739 0.6932 0.7564; 0.8070 0.3261 0.2435", "O": "0.2909 0.2990 0.7540; 0.8135 0.1806 0.7430; 0.2496 0.7506 0.6762; 0.7501 0.7584 0.6681; 0.2392 0.2524 0.6681; 0.7369 0.2621 0.6657; 0.2424 0.7571 0.5867; 0.2438 0.2569 0.5841; 0.7425 0.7562 0.5838; 0.7441 0.2559 0.5837; 0.2436 0.7568 0.5010; 0.2432 0.2568 0.5001; 0.7432 0.2567 0.4999; 0.7436 0.7567 0.4990; 0.2444 0.2561 0.4163; 0.2433 0.7564 0.4162; 0.7440 0.2577 0.4158; 0.7430 0.7578 0.4133; 0.2382 0.2633 0.3343; 0.2479 0.7611 0.3321; 0.7420 0.2500 0.3318; 0.7497 0.7506 0.3239; 0.3196 0.1868 0.2570; 0.2013 0.7093 0.2460", "Ce": "0.5180 0.0149 0.7110; 0.9824 0.4787 0.7108; 0.4903 0.5093 0.6269; 0.9955 0.0040 0.6269; 0.9917 0.5052 0.5423; 0.4949 0.0081 0.5423; 0.4918 0.5056 0.4577; 0.9953 0.0082 0.4577; 0.4965 0.0050 0.3731; 0.9907 0.5096 0.3731; 0.0216 0.0178 0.2892; 0.4854 0.4822 0.2890"}}, "run_times": ["a crystal's r²SCAN+rVV10 relaxation in VASP, with steps from PET-MAD (12 atoms): 352 s on 16 vCPUs (AMD EPYC).", "a search of the faces with the learned potential PET-MAD, 5 runs (36 to 44 atoms): 240 to 826 s each on 16 vCPUs (AMD EPYC, Intel Xeon).", "a film's r²SCAN+rVV10 relaxation in VASP, with steps from PET-MAD, 6 runs (36 to 44 atoms): 1,039 to 2,152 s each on 16 vCPUs (AMD EPYC, Intel Xeon).", "relaxations with the learned potential PET-MAD, 2 runs (36 to 44 atoms): 37 to 46 s each on 8 vCPUs (AMD EPYC).", "a film's single points in VASP, in r²SCAN+rVV10, r²SCAN, PBEsol and the LDA, with Bader's charges by critic2, 2 runs (36 to 44 atoms): 908 to 1,231 s each on 16 vCPUs (AMD EPYC).", "a film's one-shot HSE06 single point in VASP, after one in r²SCAN+rVV10, 2 runs (36 to 44 atoms): 349 to 425 s each on 16 vCPUs (AMD EPYC, Intel Xeon).", "a film's HSE06 single point in VASP, after one in r²SCAN+rVV10, 2 runs (36 to 44 atoms): 1,993 to 3,660 s each on 32 vCPUs (AMD EPYC).", "a crystal's single points in VASP, in r²SCAN+rVV10, r²SCAN, PBEsol and the LDA, with Bader's charges by critic2 (12 atoms): 243 s on 8 vCPUs (AMD EPYC).", "a crystal's one-shot HSE06 single point in VASP, after one in r²SCAN+rVV10, 2 runs (12 atoms): 156 to 158 s each on 8 vCPUs (AMD EPYC).", "a crystal's HSE06 single point in VASP, after one in r²SCAN+rVV10 (12 atoms): 1,001 s on 16 vCPUs (AMD EPYC).", "a crystal's single points in VASP, in r²SCAN+rVV10, r²SCAN, PBEsol and the LDA, with Bader's charges by critic2 (12 atoms): 230 s on 16 vCPUs (AMD EPYC).", "a crystal's HSE06 single point in VASP, after one in r²SCAN+rVV10 (12 atoms): 1,043 s on 32 vCPUs (AMD EPYC).", "a molecule's r²SCAN+rVV10 relaxation in VASP, and its single points in the other functionals (4 atoms): 344 s on 16 vCPUs (Intel Xeon)."]}